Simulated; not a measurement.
{"formula": "Ti5RuRh4", "space_group": "P4/mmm", "property": "relaxed structure and formation energy", "method": {"name": "r²SCAN", "program": "dft", "known_error": "On alloys and other crystals with few anions or none in our tests, it missed measured formation enthalpies by 0.05 eV per atom and volumes by 1.5% on average. Its competing phases and elements may have used any of our builds. Put on one zero, their energies agreed within 0.13 meV per atom in nine of ten, but about one magnetic run in fifty ended in another state."}, "notes": ["A learned potential took the relaxation's first steps, and DFT finished it. No distortion of lower symmetry was looked for, except any that an order of spins or orbitals brings, so the crystal may be unstable against one.", "The hull is built from a list of measured and predicted phases of these elements, in the same method. Most of those were relaxed by a learned potential and then loosely by DFT, which in a few left the potential's cell as it was.", "In our tests the cohesive energies of 22 transition metals missed by 0.4 eV per atom on average, and a compound carries its elements' errors in proportion.", "The states at the Fermi level are averaged over about 0.1 eV.", "A label such as Ti1 counts that element's sites, in the structure's order.", "The formation energy is relative to ω-Ti (lower in r²SCAN than its usual form), hcp Ru and fcc Rh.", "Our list of phases has no other structure of this formula, so none was compared."], "values": {"formation_energy_eV_per_atom": -0.786, "energy_above_hull_meV_per_atom": 33, "cohesive_energy_eV_per_atom": 5.93, "band_gap_eV": 0.0, "states_at_fermi_level_per_eV_per_atom": 0.98, "unenhanced_sommerfeld_coefficient_mJ_per_K2_per_mol_of_atoms": 2.31, "density_g_per_cm3": 8.51, "volume_Å3_per_atom": 14.67, "magnetic_order": "none", "dimensions_of_bonding": 3, "is_polar": false, "nearest_neighbours_Å": {"Ti–Rh": 2.67, "Ti–Ru": 2.67}, "neighbours": {"Ti1": "8 Rh at 2.67 Å and 6 Ti (2 at 2.99 and 4 at 3.13 Å)", "Ti2": "8 Rh at 2.67 Å and 6 Ti (1 at 2.99, 1 at 3.02 and 4 at 3.13 Å)", "Ti3": "4 Ru at 2.67 Å, 4 Rh at 2.69 Å and 6 Ti (1 at 2.98, 1 at 3.02 and 4 at 3.13 Å)", "Ru": "8 Ti at 2.67 Å, 2 Rh at 3.02 Å and 4 Ru at 3.13 Å", "Rh1": "8 Ti at 2.67 Å and 6 Rh (1 at 2.99, 1 at 3.00 and 4 at 3.13 Å)", "Rh2": "8 Ti (4 at 2.67 and 4 at 2.69 Å), 5 Rh (1 at 2.99 and 4 at 3.13 Å) and 1 Ru at 3.02 Å"}, "lowest_mixture_of_other_formulas": [{"formula": "TiRh", "space_group": "Cmcm", "share_of_atoms": 0.8, "formation_energy_eV_per_atom": -0.814, "structure_is_by_analogy": true}, {"formula": "TiRu", "space_group": "Pm-3m", "share_of_atoms": 0.2, "formation_energy_eV_per_atom": -0.839, "structure_is_from": "the Materials Project"}], "energy_above_that_mixture_meV_per_atom": 33}, "structure": {"cell": {"a": 3.125, "c": 15.018}, "sites": [["Ti", "1a", 0, 0, 0], ["Ti", "2g", 0, 0, 0.1993], ["Ti", "2g", 0, 0, 0.4007], ["Ru", "1d", 0.5, 0.5, 0.5], ["Rh", "2h", 0.5, 0.5, 0.0999], ["Rh", "2h", 0.5, 0.5, 0.2987]], "relaxed_in": "r²SCAN", "before_relaxation": {"source": "a calculated one from the Alexandria database", "space_group": "P4/mmm", "cell": {"a": 3.139, "c": 15.159}, "sites": [["Ti", "1a", 0, 0, 0], ["Ti", "2g", 0, 0, 0.1995], ["Ti", "2g", 0, 0, 0.401], ["Ru", "1d", 0.5, 0.5, 0.5], ["Rh", "2h", 0.5, 0.5, 0.1002], ["Rh", "2h", 0.5, 0.5, 0.2995]]}}, "notes_on_the_results": {"notes": ["No lower state came from starting with parallel or opposed spins."]}, "run_times": {"relaxation_and_ground_state": ["The learned potential PET-MAD, first guess at the structure, which DFT may not use (10 atoms): 11 s on 4 vCPUs (AMD EPYC).", "r²SCAN single point, 16 runs (10 atoms): from 10 s (256 k-points, light settings) to 26 s (256 k-points, spin-polarised, light settings) on 4 vCPUs (AMD EPYC), summing to 4.5 min.", "r²SCAN single point, 4 runs (20 atoms, 128 k-points, spin-polarised, light settings): 10 to 18 s each on 16 vCPUs (AMD EPYC), summing to 57 s.", "r²SCAN relaxation, 2 runs (10 atoms): 12 s (576 k-points, 4 steps) and 13 s (288 k-points, 7 steps) on 16 vCPUs (AMD EPYC).", "r²SCAN single point with band energies (10 atoms, 324 k-points, bands at 162 k-points): 10 s on 16 vCPUs (AMD EPYC).", "Together these used 43 vCPU-minutes."]}}